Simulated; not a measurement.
{"formula": "Zr4ZnGa", "space_group": "P4/mcc", "property": "optical response and colour of a metal", "method": {"name": "r²SCAN", "program": "dft", "known_error": "In our tests on 21 metals, its reflectance near 633 nm missed the measured one by 4 percentage points in the median, but by 19 to 28 in copper, TiN and AuAl₂, and in an earlier test by 38 in VN."}, "notes": ["The spectrum is that of independent particles, without local fields or spin–orbit coupling. The free electrons' damping isn't calculated, but taken as 0.1 eV. The transitions between bands are smeared by 0.1 eV, and their lifetimes, which would smooth peaks and dips, are left out.", "A reflectance is a flat surface's at normal incidence, and the colour is that of its mirror reflection in daylight. They and ε are means over polarisations. The film is free-standing and has that mean ε, and the sunlight is AM1.5G. The sphere is far smaller than the wavelength, and a value for a range is a mean over photon energy.", "The lowest plasmon is taken as the first energy at which ε₁ rises through zero with an ε₂ under 2, or under 5 if that zero is sharp. The strongest peak of energy loss can lie far higher. Over 8 eV ε₁ often grazes zero, so the plasmon can be many eV wide, and another zero could have counted. Its energy hasn't been tested against measurement."], "values": {"unscreened_plasma_energy_of_free_electrons_eV": 3.23, "least_unscreened_plasma_energy_over_polarisations_eV": 2.69, "polarisation_of_plasmon_and_onset": "along c", "lowest_plasmon_eV": 16.24, "interband_onset_eV": null, "reflectance_percent": {"450 nm": 55, "550 nm": 56, "633 nm": 54, "650 nm": 53}, "permittivity_at_633_nm": {"ε1": 0.34, "ε2": 21}, "interband_ε2": {"0.5 eV": 82, "0.75 eV": 49, "1 eV": 38, "1.25 eV": 32, "1.5 eV": 21, "2 eV": 21, "3 eV": 12, "5 eV": 7.8}, "colour_CIELAB": {"L*": 79, "a*": -2, "b*": 0, "C*": 2}, "sunlight_absorbed_by_an_opaque_piece_percent": 40, "daylight_through_a_10_nm_film_percent": 22, "width_of_hyperbolic_range_eV": 0.0, "absorption_of_a_small_sphere_in_water_um2_per_um3": {"400 to 700 nm": 16, "700 to 1350 nm": 5.6}, "mean_interband_ε2_from_800_to_2500_nm": 41}, "structure": {"cell": {"a": 6.829, "c": 5.204}, "sites": [["Zr", "8m", 0.1532, 0.3485, 0], ["Zn", "2a", 0, 0, 0.25], ["Ga", "2c", 0.5, 0.5, 0.25]], "relaxed_in": "r²SCAN", "starting_structure": "a calculated one from the Alexandria database"}, "ground_state": {"method": "r²SCAN", "program": "dft", "energy_above_hull_meV_per_atom": 20, "magnetic_order": "none"}, "notes_on_the_results": {"notes": ["The free electrons' plasma energy is 3.23 eV (2.7 across c and 4.1 along c). The plasmon is given for light polarised along c, where the crystal conducts best. That polarisation's ε₁ first rises through zero at 4.47 eV, but with an ε₂ of 6.9 that is too damped to count as a plasmon. The lowest zero that is sharp, or has little loss, is the plasmon at 16.24 eV.", "Up to 8 eV, the mean ε₂ of the transitions between bands has a local peak of 6.6 at 7.5 eV. For light polarised along c, the ε₂ of the transitions between bands is already over 1 at 0.3 eV, the lowest energy that is looked at, so no onset is given. A clear window, in which it stays under 1 just above the plasmon, is looked for only where the plasmon lies under 5 eV.", "At 633 nm, by axis, ε is 2.5 + 19i across c and −4.0 + 25i along c. Depending on the polarisation, it reflects 51% across c and 60% along c, a contrast of 10 points by the unrounded values.", "The absorption of a small sphere of it in water has no strong, clear peak between 0.5 and 5 eV, but rises to 55 μm² per μm³ by 5 eV. The sphere's plasmon needs ε₁ near −3.5 and a small ε₂.", "From 4.47 eV to 5.18 eV, ε₁ is negative for one polarisation and positive for another, and that is the widest of several such stretches. But to count as hyperbolic it has to be larger in size than ε₂ in both, and no such range is 0.05 eV wide. Within that stretch it comes nearest at 4.64 eV, where ε is −0.50 + 8.2i across c and 0.41 + 7.5i along c."]}, "run_times": {"this_property": ["r²SCAN single point with independent-particle optics (12 atoms, 250 k-points, 185 bands, k·p interpolation between the k-points): 1.9 min on 4 vCPUs (AMD EPYC)."]}}